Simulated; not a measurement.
{"formula": "Cs2In7Bi", "space_group": "P-4m2", "property": "orbital make-up of the electronic states", "method": {"name": "r²SCAN, with Löwdin's projections of the states", "program": "our DFT code", "known_error": "In our tests on 61 crystals, our DFT code and VASP agreed within 0.05 eV on a centre and 1 point on a share nine times in ten, but another choice of orbitals often changes a share by 10 to 60% of itself, and typically moves a centre by 0.1 eV, or by 0.3 for an early metal's d and 0.7 for a metal's p."}, "notes": ["Our DFT code projects the states on free atoms' orbitals, made orthogonal by Löwdin's method, and our own script averages over energy, so counts and shares are approximate.", "A shell's centre is the mean energy of the middle 80% of its filled states, over all its element's atoms, and its marks are the means around their 10% and 90% points. Its count includes its share of the bonds, so a formally empty shell has one too.", "Energies are from the Fermi level, and states are counted down to −17 eV. A shell may have gaps between its marks, so its centre is a mean and needn't be a level. Weight in a distant band can pull a mark far out, and the centre too.", "Densities of states are of both spins, and are converged to about 5%, except beside narrow peaks and in dips. Those at the Fermi level are averaged over about 0.1 eV, so beside a steep edge they take in its tail.", "The empty d shell of Cs isn't projected on, though those of Ca, Sr and Ba are. So the other atoms' figures take in part of that weight, and can read up to about a fifth higher than they would beside one of those three.", "The rest of the states lies in shells that aren't named, such as most elements' outer s, or in no orbital, as between the atoms. Most metals' empty p shells aren't projected on, so their neighbours' counts and shares take in part of that weight.", "These states are calculated without spin–orbit coupling, which would split Bi 6p, Cs 5p and In 5p."], "values": {"filled_shells": {"Cs 5p": {"electrons_per_atom": 5.9, "centre_eV": -9.5, "lower_mark_eV": -9.7, "upper_mark_eV": -8.8}, "In 5s": {"electrons_per_atom": 1.2, "centre_eV": -5.17, "lower_mark_eV": -7.7, "upper_mark_eV": -2.1}, "In 5p": {"electrons_per_atom": 2.0, "centre_eV": -2.53, "lower_mark_eV": -7.6, "upper_mark_eV": -0.4}, "Bi 6s": {"electrons_per_atom": 1.7, "centre_eV": -10.86, "lower_mark_eV": -11.6, "upper_mark_eV": -5.5}, "Bi 6p": {"electrons_per_atom": 3.2, "centre_eV": -2.58, "lower_mark_eV": -6.2, "upper_mark_eV": -0.8}}, "states_at_the_fermi_level_per_eV_per_atom": 0.4, "mean_states_per_eV_per_atom_in_ranges_from_the_fermi_level": {"−1.5 to 0 eV": 0.5, "−0.3 to 0 eV": 0.41, "0 to 0.3 eV": 0.35, "0 to 1.5 eV": 0.36}, "shares_at_the_fermi_level_percent": {"In 5p": 74, "Bi 6p": 10, "In 5s": 9, "Bi 6s": 2, "the rest": 5}, "states_at_the_fermi_level_per_eV_per_atom_of_its_element": {"In 5s": 0.05, "In 5p": 0.42, "Bi 6s": 0.078, "Bi 6p": 0.41}}, "structure": {"cell": {"a": 5.225, "c": 12.381}, "sites": [["Cs", "2g", 0, 0.5, 0.2487], ["In", "1a", 0, 0, 0], ["In", "1b", 0.5, 0.5, 0], ["In", "1c", 0.5, 0.5, 0.5], ["In", "2g", 0, 0.5, 0.6356], ["In", "2g", 0, 0.5, 0.8748], ["Bi", "1d", 0, 0, 0.5]], "relaxed_in": "r²SCAN", "starting_structure": "a calculated one from the Alexandria database"}, "ground_state": {"method": "r²SCAN", "program": "our DFT code", "energy_above_hull_meV_per_atom": 22, "magnetic_order": "none"}, "notes_on_the_results": {"notes": ["Within 1.5 eV of the Fermi level the density of states, per eV and atom and averaged over about 0.1 eV, is highest (0.67) at −0.95 eV. It stays above half of that from −2.23 to +0.18 eV, which reaches beyond those 1.5 eV. Within 1.5 eV of the Fermi level it is lowest (0.25) at +0.30 eV."]}, "run_times": {"this_property": ["Our DFT code, r²SCAN single point with density of states (10 atoms, 147 k-points, 1,014-point k-mesh for the density of states): 50 s on 16 vCPUs (Intel Xeon)."]}}